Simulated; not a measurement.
{"formula": "HgCdTe2", "space_group": "I-42d", "property": "relaxed structure and formation energy", "method": {"name": "r²SCAN+rVV10", "program": "dft", "known_error": "On compounds with a large volume per atom in our tests, it missed measured formation enthalpies by 0.06 eV per atom and volumes by 1.7% on average. Its competing phases and elements may have used one too. Put on one zero, their energies agreed within 0.13 meV per atom in nine of ten, but about one magnetic run in fifty ended in another state."}, "notes": ["A learned potential took the relaxation's first steps, and DFT finished it. No distortion of lower symmetry was looked for, except any that an order of spins or orbitals brings, so the crystal may be unstable against one.", "The values with spin–orbit coupling rest on a further run, with no atom moved. All the others leave it out.", "The hull is built from a list of measured and predicted phases of these elements, in the same method. Most of those were relaxed by a learned potential and then loosely by DFT, which in a few left the potential's cell as it was.", "The formation energy is relative to solid Hg, hcp Cd and trigonal Te.", "Its two gaps alone don't show whether spin–orbit coupling has inverted the bands.", "With spin–orbit coupling a gap in r²SCAN+rVV10 is usually too narrow, unless the bands are inverted, so it needn't be nearer the real one than the gap without."], "caution": "Some of these results are doubtful; see the notes after them.", "structure": {"cell": {"a": 6.517, "c": 13.057}, "sites": [["Hg", "4a", 0, 0, 0], ["Cd", "4b", 0, 0, 0.5], ["Te", "8d", 0.251, 0.25, 0.125]], "relaxed_in": "r²SCAN+rVV10", "before_relaxation": {"source": "a calculated one from the Open Quantum Materials Database", "space_group": "I-42d", "cell": {"a": 6.621, "c": 13.214}, "sites": [["Hg", "4a", 0, 0, 0], ["Cd", "4b", 0, 0, 0.5], ["Te", "8d", 0.2519, 0.25, 0.125]]}}, "values": {"formation_energy_eV_per_atom": -0.334, "energy_above_hull_meV_per_atom": 5, "cohesive_energy_eV_per_atom": 2.1, "band_gap_eV": 0.34, "gap_is_direct": true, "least_direct_gap_eV": 0.34, "density_g_per_cm3": 6.81, "volume_Å3_per_atom": 34.66, "magnetic_order": "none", "formation_energy_with_spin_orbit_eV_per_atom": -0.339, "band_gap_with_spin_orbit_eV": 0.09, "least_direct_gap_with_spin_orbit_eV": 0.09, "dimensions_of_bonding": 3, "is_polar": false, "nearest_neighbours_Å": {"Cd–Te": 2.82, "Hg–Te": 2.83}, "neighbours": {"Hg": "4 Te at 2.83 Å [HgTe₄ tetrahedron]", "Cd": "4 Te at 2.82 Å [CdTe₄ tetrahedron]", "Te": "2 Cd at 2.82 Å and 2 Hg at 2.83 Å"}, "lowest_mixture_of_other_formulas": [{"formula": "CdTe", "space_group": "F-43m", "share_of_atoms": 0.5, "formation_energy_eV_per_atom": -0.517, "structure_is_from": "the Materials Project"}, {"formula": "HgTe", "space_group": "F-43m", "share_of_atoms": 0.5, "formation_energy_eV_per_atom": -0.161, "structure_is_from": "the Materials Project"}], "energy_above_that_mixture_meV_per_atom": 5}, "notes_on_the_results": {"notes": ["With a gap as narrow as this crystal's, r²SCAN+rVV10 can put the wrong valley lowest, as it does in Ge.", "Through its 4 Te, Hg shares corners with 4 Hg (Hg–Te–Hg 109°) and 8 Cd. Through its 4 Te, Cd shares corners with 8 Hg and 4 Cd (Cd–Te–Cd 110°).", "Another structure of this formula, one from the Materials Project in space group R3m, lies 1 meV per atom below the crystal, which counts as a tie, and has nearly the same volume.", "The relaxed crystal is itself among the listed phases, one built by analogy.", "No moments survive from a start with parallel spins.", "The band gap is direct, at Γ.", "In r²SCAN+rVV10, a gap as narrow as this crystal's is often half the real one, or less."]}, "run_times": {"relaxation_and_ground_state": ["The learned potential PET-MAD, first guess at the structure, which DFT may not use (8 atoms): 22 s on 4 vCPUs (AMD EPYC).", "r²SCAN+rVV10 single point, 6 runs (8 atoms): from 6 s (75 k-points, light settings) to 27 s (128 k-points) on 4 vCPUs, summing to 69 s.", "r²SCAN+rVV10 relaxation (8 atoms, 75 k-points, 5 steps): 14 s on 4 vCPUs (AMD EPYC).", "r²SCAN+rVV10 single point with band energies, 3 runs (8 atoms, 75 k-points): from 7 s (bands at 3 k-points) to 20 s (bands at 61 k-points) on 4 vCPUs (AMD EPYC), summing to 35 s.", "r²SCAN+rVV10+SOC single point with band energies, 2 runs (8 atoms, 75 k-points): 12 s (bands at 7 k-points) and 19 s (with a search for the band edges over many further k-points) on 16 vCPUs (AMD EPYC).", "Together these used 18 vCPU-minutes."]}}